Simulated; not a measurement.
{"formula": "Zr6CN5", "space_group": "C2/m", "property": "relaxed structure and formation energy", "method": {"name": "r²SCAN", "program": "dft", "known_error": "On compounds other than oxides and halides in our tests, it missed measured formation enthalpies by 0.06 eV per atom and volumes by 1.6% on average. Its competing phases and elements may have used one too. Put on one zero, their energies agreed within 0.13 meV per atom in nine of ten, but about one magnetic run in fifty ended in another state."}, "notes": ["A learned potential took the relaxation's first steps, and DFT finished it. No distortion of lower symmetry was looked for, except any that an order of spins or orbitals brings, so the crystal may be unstable against one.", "The hull is built from a list of measured and predicted phases of these elements, in the same method. Most of those were relaxed by a learned potential and then loosely by DFT, which in a few left the potential's cell as it was.", "In our tests the cohesive energies of 22 transition metals missed by 0.4 eV per atom on average, and a compound carries its elements' errors in proportion.", "The states at the Fermi level are averaged over about 0.1 eV.", "A label such as Zr1 counts that element's sites, in the structure's order.", "The formation energy is relative to ω-Zr (lower in r²SCAN than its usual form), graphite and N₂ molecules.", "Our list of phases has no other structure of this formula, so none was compared."], "values": {"formation_energy_eV_per_atom": -1.813, "energy_above_hull_meV_per_atom": 1, "cohesive_energy_eV_per_atom": 7.29, "band_gap_eV": 0.0, "states_at_fermi_level_per_eV_per_atom": 0.27, "unenhanced_sommerfeld_coefficient_mJ_per_K2_per_mol_of_atoms": 0.64, "density_g_per_cm3": 7.12, "volume_Å3_per_atom": 12.24, "magnetic_order": "none", "dimensions_of_bonding": 3, "is_polar": false, "nearest_neighbours_Å": {"Zr–C": 2.27, "Zr–N": 2.29}, "neighbours": {"Zr1": "1 C at 2.27 Å, 5 N (4 at 2.30 and 1 at 2.34 Å) and 12 Zr at 3.21 to 3.28 Å [ZrCN₅ octahedron]", "Zr2": "1 C at 2.28 Å, 5 N at 2.29 to 2.34 Å and 12 Zr at 3.21 to 3.28 Å [ZrCN₅ octahedron]", "C": "6 Zr (2 at 2.27 and 4 at 2.28 Å)", "N1": "6 Zr (4 at 2.30 and 2 at 2.34 Å)", "N2": "6 Zr (2 at 2.30 and 4 at 2.31 Å)", "N3": "6 Zr (2 at 2.29, 2 at 2.30 and 2 at 2.34 Å)"}, "lowest_mixture_of_other_formulas": [{"formula": "ZrN", "space_group": "P6_3/mmc", "share_of_atoms": 0.5, "formation_energy_eV_per_atom": -1.953, "structure_is_from": "our own calculations"}, {"formula": "Zr3CN2", "space_group": "Immm", "share_of_atoms": 0.5, "formation_energy_eV_per_atom": -1.675, "structure_is_from": "Alexandria"}], "energy_above_that_mixture_meV_per_atom": 1}, "structure": {"cell": {"a": 5.643, "b": 9.777, "c": 5.645, "beta": 109.46}, "sites": [["Zr", "4i", 0.2472, 0, 0.7555], ["Zr", "8j", 0.247, 0.1644, 0.2491], ["C", "2a", 0, 0, 0], ["N", "2d", 0, 0.5, 0.5], ["N", "4g", 0, 0.3329, 0], ["N", "4h", 0, 0.1657, 0.5]], "relaxed_in": "r²SCAN", "before_relaxation": {"source": "a calculated one from the Alexandria database", "space_group": "C2/m", "cell": {"a": 5.674, "b": 9.833, "c": 5.682, "beta": 109.44}, "sites": [["Zr", "4i", 0.2478, 0, 0.7548], ["Zr", "8j", 0.2473, 0.165, 0.2493], ["C", "2a", 0, 0, 0], ["N", "2d", 0, 0.5, 0.5], ["N", "4g", 0, 0.3328, 0], ["N", "4h", 0, 0.166, 0.5]]}}, "notes_on_the_results": {"notes": ["The ZrN in the mixture lies 16 meV per atom below a measured form, which is in space group Fm-3m (COD 1538058).", "The relaxed crystal is itself among the listed phases, one from Alexandria.", "No lower state came from starting with parallel spins."]}, "run_times": {"relaxation_and_ground_state": ["The learned potential PET-MAD, first guess at the structure, which DFT may not use (12 atoms): 13 s on 4 vCPUs (AMD EPYC).", "r²SCAN single point, 2 runs (12 atoms): 10 s (240 k-points, light settings) and 12 s (4×4×4 k-mesh, spin-polarised) on 4 vCPUs (AMD EPYC).", "r²SCAN single point, 3 runs (12 atoms): from 9 s (240 k-points, spin-polarised, light settings) to 10 s (600 k-points) on 16 vCPUs (AMD EPYC), summing to 28 s.", "r²SCAN relaxation, 2 runs (12 atoms, 5 steps): 10 s (256 k-points) and 16 s (600 k-points) on 16 vCPUs (AMD EPYC).", "r²SCAN single point with band energies (12 atoms, 288 k-points, bands at 452 k-points): 16 s on 16 vCPUs (AMD EPYC).", "Together these used 21 vCPU-minutes."]}}